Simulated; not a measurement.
{"fragment": "Mo(NH)Br", "formula": "MoHNBr", "face": "β-Mo₂N(001)", "about": "Part of a network of reactions for the thermal atomic layer deposition of Mo2N on itself. The slab was cut from the crystal at rev-vdW-DF2's lattice (a = 4.244, c = 7.987 Å), and is 10.3 Å thick, with its lowest 67% of atoms held and Mo and N outermost. In rev-vdW-DF2 it had the lowest surface energy of 12 endings with the film's own formula, of 8 low-index faces that aren't polar, each in its smallest cell. In rev-vdW-DF2's tests of this slab with Cl, CO and an adatom, a finer k-mesh than the energies' moved an energy of adsorption by up to 0.03 eV (1.3%), a wider cell (where the site was the same) by 0.01 eV (0.4%), and more held layers by 0.01 eV (0.6%), where the percentages are of those energies' mean size. In rev-vdW-DF2 3.5% of the bulk crystal's phonon modes are imaginary, down to 125i cm⁻¹, so it may distort, though this slab didn't. By that functional's static energies this ending would take up more N wherever the film is stable, so a lone fragment here binds to a face that would probably be partly covered. Vibrations are taken on a rigid slab, so by the reduced mass the stretch of a bond to one of its N, other than H's, can be a quarter or more too low. The film is taken to be this form of the crystal, though it may grow in another, or be amorphous.", "method": "Plane-wave PAW DFT. rev-vdW-DF2 made the structures and vibrations, from starts that learned potentials proposed, and r²SCAN+rVV10, optB88-vdW and RPBE are single points on those structures. optB88-vdW is close kin to rev-vdW-DF2, so their agreement shows little, and RPBE has no dispersion, so it binds large fragments too weakly. A star marks what is adsorbed. Each fragment is alone in its cell on a clean face, where a film that grows is crowded and rough. Energies are electronic, with no zero-point energy unless they say so. The slab is Mo72N36, with its lowest 72 atoms held, in a cell of 1.08 nm² by 27.5 Å, with a dipole correction. Its k-mesh is 2×2 shifted for structures and 3×3 shifted for energies, which are extrapolated from a Gaussian smearing of 0.2 eV. Each energy had a search for lower electronic states. rev-vdW-DF2's also tested for a magnet, and the other methods have spin only where it found one. Free molecules and solids were relaxed in rev-vdW-DF2 too, in cells and meshes of their own, and each method has one cutoff for them and the slab. Atoms count as bonded within 1.22 times the sum of their covalent radii plus 0.1 Å, and hollows of different stacking aren't told apart. Wavenumbers are with the slab held still, so by the reduced mass the stretch of a bond to one of its atoms is too low, by up to about half where that atom is much the lighter.", "search": "The learned potential PET-MAD relaxed 112 starts, which were made by docking it at random sites. It then tried 64 changes to the lowest. Another learned potential relaxed 144 more starts. DFT relaxed 5 of the proposed structures.", "known_errors": ["Against 9 binding energies of H, O and small molecules on Ru, Rh and Ir, derived from measurements, the mean absolute error was 0.33 eV (29% of the mean size) in rev-vdW-DF2, 0.49 (43%) in r²SCAN+rVV10, 0.33 (29%) in optB88-vdW and 0.29 (25%) in RPBE. In rev-vdW-DF2, all of them were too strong. RPBE's error is mostly that of NH₃ and two alkanes, which it binds too weakly or not at all. In rev-vdW-DF2, 7 differences between them of over 0.2 eV (0.61 on average) were 25% off, and 100% had the right sign. So rev-vdW-DF2 missed our pass mark (0.2 eV and 25%, with differences under 50% off and 85% right in sign). Trends between faces are barely tested. No measured case had a halogen, a precursor or a large ligand, or was on Mo or a compound.", "In all 26 whole reactions that were checked against tabulated enthalpies (of metal halides, carbonyls and RuO₄), all four methods put the way from the gaseous precursor to the film too far uphill, by a mean 1.6 to 1.9 eV a molecule (47% to 57% of the mean size). Their spread doesn't show this error, and how it's shared among the steps is unknown.", "A random 75 early fragments were searched again, about three times as hard and from another seed. In rev-vdW-DF2 that found a state over 0.1 eV lower (3% of a mean formation energy) in 6 of them, by at most 0.8 eV. The larger ones among them had had about 50 to 65 starts on PET-MAD, where later ones have 112."], "first_starts_that_became_something_else_on_PET-MAD": {"MoHNBr*": 1}, "formation_energy_eV": {"reaction": "Mo(solid) + HBr(g) + NH3(g) → Mo(NH)Br* + 1.5 H2(g)", "rev-vdW-DF2": -1.83, "r²SCAN+rVV10": -1.93, "optB88-vdW": -1.99, "RPBE": -0.91, "range": "1.08 eV, 65% of their mean size (0.16 eV without RPBE)", "signs": "agree"}, "in_rev-vdW-DF2": {"bonded": "Mo to 4 Mo; Br to 1 Mo; N to 1 Mo", "bonds_to_the_slab_Å": {"Mo1–Mo(s)": [2.66, 2.66, 2.79, 2.89], "Br2–Mo(s)": [2.7], "N3–Mo(s)": [2.05]}, "own_bonds_Å": {"Mo1–Br2": 2.52, "Mo1–N3": 1.86, "N3–H4": 1.02}, "bader_charge_e": -0.63, "bader_charges_e": {"Mo1": 0.68, "Br2": -0.52, "N3": -1.17, "H4": 0.38}, "work_function_eV": {"clean": 4.15, "with_it": 3.97}, "d_band_centre_of_the_bonded_atoms_when_clean_eV": -0.3, "largest_move_of_a_slab_atom_Å": 0.17, "wavenumbers_cm-1": "62 83 101 117 172 215 246 399 441 632 731 3410", "poses_and_their_eV_above_it_on_the_structures_mesh": [["Mo to 4 Mo; Br to 1 Mo; N to 1 Mo", 0.0], ["Mo to 4 Mo; Br to 1 Mo; N to 1 Mo", 0.19], ["Mo to 4 Mo; N to 2 Mo", 0.4], ["Mo to 3 Mo and 1 N; Br to 1 Mo; N to 2 Mo", 0.68]], "structure_Å": "Mo1 0.00 0.00 1.59; Br2 -1.69 -1.68 2.41; N3 1.31 1.31 1.77; H4 1.82 1.81 2.51; Mo(s) 1.48 1.47 -0.26; Mo(s) -1.56 -1.55 -0.28; Mo(s) -1.42 1.36 -0.20; Mo(s) 1.35 -1.43 -0.20"}, "run_times": ["a search for a fragment's poses with the learned potential PET-MAD (112 atoms): 797 s on 16 vCPUs (Intel Xeon).", "relaxations with a learned potential, and not DFT (112 atoms): 24 s on one shared H100.", "rev-vdW-DF2 relaxation of a slab, 6 runs (108 to 112 atoms): 56 to 604 s each on 16 vCPUs (AMD EPYC, Intel Xeon).", "rev-vdW-DF2 single point on a slab, with a search for lower electronic states, 3 runs (108 to 112 atoms): 31 to 1,487 s each on 16 vCPUs (AMD EPYC, Intel Xeon).", "r²SCAN+rVV10 single point on a slab, with a search for lower electronic states, 2 runs (108 to 112 atoms): 227 to 457 s each on 16 vCPUs (AMD EPYC, Intel Xeon).", "optB88-vdW single point on a slab, with a search for lower electronic states, 2 runs (108 to 112 atoms): 95 to 125 s each on 16 vCPUs (Intel Xeon).", "RPBE single point on a slab, with a search for lower electronic states, 2 runs (108 to 112 atoms): 105 to 122 s each on 16 vCPUs (AMD EPYC, Intel Xeon).", "rev-vdW-DF2 force constants of an adsorbate by finite differences in the DFT code (112 atoms): 536 s on 16 vCPUs (AMD EPYC)."]}